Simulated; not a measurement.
{"formula": "Sc3AgZn2", "space_group": "P4/mmm", "property": "magnetic ground state among collinear orders", "method": {"name": "r²SCAN", "program": "dft", "known_error": "On metals with no moment on V to Ni or in an f shell in our tests, it told rightly whether a magnet has a net moment or is an antiferromagnet in 4 of 7, gave moments to 7 of 18 that have no magnetic order, and made weak magnets' moments several times too large. Its competing phases and elements may have used any of our builds. Put on one zero, their energies agreed within 0.13 meV per atom in nine of ten, but about one magnetic run in fifty ended in another state."}, "structure": {"cell": {"a": 3.353, "c": 10.109}, "sites": [["Sc", "1a", 0, 0, 0], ["Sc", "2g", 0, 0, 0.3265], ["Ag", "1d", 0.5, 0.5, 0.5], ["Zn", "2h", 0.5, 0.5, 0.1611]], "relaxed_in": "r²SCAN", "starting_structure": "a calculated one from the Alexandria database"}, "values": {"magnetic_order": "none", "kind_of_order_is_decided_in_this_method": true, "net_moment_μB_per_formula_unit": 0.0}, "ground_state": {"method": "r²SCAN", "program": "dft", "energy_above_hull_meV_per_atom": 0}, "notes_on_the_results": {"notes": ["No lower state came from starting with parallel or opposed spins."]}}